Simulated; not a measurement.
{"title": "First ligand exchange, on Ge(100)-(2×1), with one OH and one H on each dimer, and every OH on the same side of the row: AlMe₃ monomer binds at O–H and loses Me as CH₄", "sort": "first ligand exchange", "process": "Steps of this sort occur in a precursor's half-cycle of atomic layer deposition. These molecules and this surface are one of many combinations that were calculated for comparison, and need not be a working process.", "equation": "O–H* + AlMe₃ → O–AlMe₂* + CH₄", "notation": "A star marks what is bound to the surface. Me is methyl. AlMe₃ arrives as a monomer. Such compounds can form dimers or chains, and the energies leave out what it takes to part those.", "surface": "Ge(100)-(2×1), with one OH and one H on each dimer, and every OH on the same side of the row", "molecules": ["AlMe₃, trimethylaluminium (TMA)", "CH₄, methane"], "series": [{"series": "on several surfaces: AlMe₃ monomer binds at X–H and loses Me as CH₄", "what_changes": "the surface", "here": "Ge(100)-(2×1), with one OH and one H on each dimer, and every OH on the same side of the row"}, {"series": "on Ge(100)-(2×1), with one OH and one H on each dimer, and every OH on the same side of the row: MMe₃ binds at O–H and loses Me as CH₄", "what_changes": "the central atom M", "here": "Al (monomer)"}, {"series": "on Ge(100)-(2×1), with one OH and one H on each dimer, and every OH on the same side of the row: AlL₃ binds at O–H and loses L as HL", "what_changes": "the ligand L", "here": "Me (monomer)"}, {"series": "on Ge(100)-(2×1), with one OH and one H on each dimer, and every OH on the same side of the row: a precursor of Al binds at O–H and loses Me as CH₄", "what_changes": "the rest of the precursor", "here": "AlMe₃ monomer"}], "method": {"slab": "The slab was cut from the bulk crystal, with 7 atomic layers and an H-capped back. The lowest 2 layers and their H are held. The best arrangements from annealing with the learned potential PET-MAD-S were at most 0.01 eV lower in DFT. The cell has r²SCAN+rVV10's own lattice constants. For this record DFT relaxed all but the 32 held atoms of the slab's 84 (Ge₅₆H₂₄O₄), in a periodic cell of 11.31 by 11.31 Å at 90° (1.28 nm²) that is 27.5 Å high.", "dft": "Plane-wave PAW DFT in our DFT code, with a cutoff of 540 eV (around which the plane waves fade out), a 2×2 mesh of k-points shifted from Γ by 0.5 and 0.5 of a step, Gaussian smearing of 0.01 eV and a dipole correction. Each gas is one molecule in a box, at the same cutoff. Structures were converged on r²SCAN+rVV10's own forces, to 0.03 eV/Å unless a doubt says otherwise, by our optimiser, in which a learned potential only chooses the next point. Each energy is then a single point with a search for lower electronic states, magnetic ones included. The values in HSE06-D3(BJ), rev-vdW-DF2, RPBE and ωB97M-V are such single points on r²SCAN+rVV10's structures, and not those methods' own minima or saddles. RPBE has no dispersion term, so can put a state that dispersion binds, as it does a large adsorbed molecule, far too high.", "search": "Paths were searched with the potential PET-MAD (PET-MAD-S 1.6, learned from r²SCAN without spin), with D3(BJ) added. From 6 choices of reacting atoms it relaxed 224 poses with the bonds half made, tried to climb from 32 of them to saddles, and drove the bonds from 20 other starts, and found 51 paths, repeats included. The choices were of these sorts: at an OH bonded to one Ge, with that group's own hydrogen; at an OH bonded to one Ge, with that group's own hydrogen, from a start that also touches an OH bonded to one Ge. A second learned potential made 173 further searches for saddles and relaxed 200 poses of the adsorbed gas. The path that is given began as the second potential's proposal. 9 of the lowest paths were then tried in DFT. The record gives one that runs downhill from the gas if there is one, and otherwise the lowest, preferring those without side reactions. Each saddle has a negative curvature in DFT, and was followed down on both sides. A lower path, or another reaction altogether, may exist. Any barrier between the gas and the path's start wasn't searched for in DFT.", "clusters": "A value “on a cluster” is the slab's in ωB97M-V, plus the named method's less ωB97M-V's on C3H17AlGe3O2, which is cut from each structure around the reacting atoms, with H on its 6 cut bonds. A gas is its own cluster. Those runs are our DFT code's, all-electron and scalar-relativistic, with the functionals in x2c-TZVPPall with added diffuse functions, and with no counterpoise correction. CCSD(T) is on restricted Hartree–Fock orbitals, with a frozen core and frozen natural orbitals, in x2c-TZVPPall, and MP2 adds the step to x2c-QZVPPall with diffuse functions, without extrapolating. Whatever the cluster leaves out, such as most of a molecule's binding by dispersion, stays the hybrid's. As a test of the cut, the change from r²SCAN+rVV10 to ωB97M-V in the barrier differs by 0.01 eV between cluster and slab, or 2% of that value.", "zero_point_terms": "They are harmonic, from the vibrations of 16 atoms at and around the reacting bonds, with all the others held. Each is for r²SCAN+rVV10's own states, and needn't suit a method whose value is between others.", "warnings": "The optimiser's points go through the program's interface for dynamics, which can warn of a trajectory's energy whenever the search jumps to an unrelated structure. A real change of electronic state at a given structure shows against its single point, and is then listed as a doubt."}, "known_errors": ["This sort of step missed our check against measurements. Against 4 measured apparent activation energies, of silanes with silica's OH and of water with Al–CH₃, with zero-point terms added, r²SCAN+rVV10 was off by 0.27 eV on average (31% of their mean size), and too low in 2. On the same structures the error was 0.26 eV (30%) in HSE06-D3(BJ), 0.28 eV (33%) in rev-vdW-DF2, 0.48 eV (56%) in RPBE. Of 5 differences over 0.3 eV between those cases, r²SCAN+rVV10 had the right sign in 3, and was off by 0.45 eV (55%) on average. One reference was measured in supercritical CO₂, and one is our slope through two measured rates. No barrier of a metal precursor, or on a nitride, was checked. As a rough test of energies, one molecule's ligand exchanges in r²SCAN+rVV10 released this share of a whole cycle's measured heat, which includes the film's condensation: 72% for Al₂O₃.", "In 97 random steps of this kind, searched with one potential, a second search with twice the tries found a path more than 0.1 eV lower, or one with no barrier, in 16, where barriers averaged 0.9 eV. Three slower ones hadn't ended, and neither search can find a mechanism that wasn't among its routes.", "On our structures, mostly of non-metals, VASP's single points repeated 133 of r²SCAN+rVV10's barriers to 0.008 eV on average (1% of their mean size), and 159 reaction energies to 0.012 eV (1%). A finer k-mesh moved such values by under 0.01 eV on average (under 1%), and by 0.17 eV at most.", "Energies are electronic ones, extrapolated to no smearing, with no zero-point, thermal or entropy terms and no spin–orbit coupling. They hold for this slab and coverage, and the slab's size wasn't varied for this case."], "reacting_bonds": {"site_and_mechanism": "at an OH bonded to one Ge, with that group's own hydrogen", "bonds_to_form": ["H82–C86", "Al85–O81"], "bonds_to_break": ["O81–H82", "Al85–C86"]}, "outcome": "One saddle was found on the path.", "values": [{"quantity": "barrier", "definition": "The energy of the saddle less that of the path's start.", "eV": {"r²SCAN+rVV10": 0.82, "CCSD(T) on a cluster": 1.0, "HSE06-D3(BJ)": 0.83, "rev-vdW-DF2": 0.78, "RPBE": 0.53, "ωB97M-V": 1.02}, "agreement": "The slab's 4 methods with dispersion span 0.24 eV, or 29% of r²SCAN+rVV10's value.", "zero_point_term_to_add_eV": {"r²SCAN+rVV10": -0.1}}, {"quantity": "saddle's energy from the gas", "definition": "The energy of the saddle less that of the reactants apart. It's negative where the saddle lies below the gas's level.", "eV": {"r²SCAN+rVV10": -0.68, "CCSD(T) on a cluster": -0.5, "HSE06-D3(BJ)": -0.67, "rev-vdW-DF2": -0.55, "RPBE": 0.24, "ωB97M-V": -0.51}, "agreement": "The slab's 4 methods with dispersion agree on the sign, and span 0.17 eV, or 25% of r²SCAN+rVV10's value. RPBE, without dispersion, has the opposite sign to r²SCAN+rVV10.", "zero_point_term_to_add_eV": {"r²SCAN+rVV10": -0.04}}, {"quantity": "reverse barrier", "definition": "The energy of the saddle less that of the path's end.", "eV": {"r²SCAN+rVV10": 2.03, "CCSD(T) on a cluster": 2.24, "HSE06-D3(BJ)": 1.99, "rev-vdW-DF2": 1.96, "RPBE": 1.69, "ωB97M-V": 2.16}, "agreement": "The slab's 4 methods with dispersion span 0.20 eV, or 10% of r²SCAN+rVV10's value.", "zero_point_term_to_add_eV": {"r²SCAN+rVV10": -0.13}}, {"quantity": "adsorption energy", "definition": "The energy of the path's start less that of the reactants apart. It's negative where the gas binds, before it reacts. Only places near the reacting sites were searched.", "eV": {"r²SCAN+rVV10": -1.51, "CCSD(T) on a cluster": -1.51, "HSE06-D3(BJ)": -1.5, "rev-vdW-DF2": -1.33, "RPBE": -0.3, "ωB97M-V": -1.53}, "agreement": "The slab's 4 methods with dispersion agree on the sign, and span 0.20 eV, or 13% of r²SCAN+rVV10's value. RPBE, without dispersion, has the same sign as r²SCAN+rVV10.", "zero_point_term_to_add_eV": {"r²SCAN+rVV10": 0.07}}, {"quantity": "reaction energy", "definition": "The energy of the products apart less that of the reactants apart. It's negative where the step releases energy. The surface after was relaxed from this path's end, and may not be in its lowest form.", "eV": {"r²SCAN+rVV10": -2.51, "CCSD(T) on a cluster": -2.52, "HSE06-D3(BJ)": -2.44, "rev-vdW-DF2": -2.35, "RPBE": -1.71, "ωB97M-V": -2.44}, "agreement": "The slab's 4 methods with dispersion agree on the sign, and span 0.16 eV, or 6% of r²SCAN+rVV10's value. RPBE, without dispersion, has the same sign as r²SCAN+rVV10.", "zero_point_term_to_add_eV": {"r²SCAN+rVV10": 0.05}}, {"quantity": "reaction energy to the lowest product found", "definition": "The same equation's energy, to the lowest product of a separate search over sites and conformers, which a learned potential proposed and DFT relaxed. No path to that product was calculated. This case's series take this value. Its route or site, before it relaxed: at an OH bonded to one Ge, with that group's own hydrogen. In it O81 is bonded to Ge55 and Al85; Al85 is bonded to O81, C86, C94 and O75.", "eV": {"r²SCAN+rVV10": -2.6, "HSE06-D3(BJ)": -2.54, "rev-vdW-DF2": -2.42, "RPBE": -1.81, "ωB97M-V": -2.54}, "agreement": "The slab's 4 methods with dispersion agree on the sign, and span 0.18 eV, or 7% of r²SCAN+rVV10's value. RPBE, without dispersion, has the same sign as r²SCAN+rVV10."}, {"quantity": "reaction energy before anything leaves", "definition": "The energy of the path's end less that of the reactants apart.", "eV": {"r²SCAN+rVV10": -2.71, "CCSD(T) on a cluster": -2.75, "HSE06-D3(BJ)": -2.65, "rev-vdW-DF2": -2.51, "RPBE": -1.45, "ωB97M-V": -2.67}, "agreement": "The slab's 4 methods with dispersion agree on the sign, and span 0.20 eV, or 7% of r²SCAN+rVV10's value. RPBE, without dispersion, has the same sign as r²SCAN+rVV10.", "zero_point_term_to_add_eV": {"r²SCAN+rVV10": 0.09}}, {"quantity": "desorption energy of what leaves", "definition": "The energy of the products apart less that of the path's end. It includes the surface's relaxation afterwards, and no barrier to it was searched for.", "eV": {"r²SCAN+rVV10": 0.19, "CCSD(T) on a cluster": 0.23, "HSE06-D3(BJ)": 0.21, "rev-vdW-DF2": 0.16, "RPBE": -0.26, "ωB97M-V": 0.23}, "agreement": "The slab's 4 methods with dispersion agree on the sign, and span 0.07 eV, or 37% of r²SCAN+rVV10's value. RPBE, without dispersion, has the opposite sign to r²SCAN+rVV10.", "zero_point_term_to_add_eV": {"r²SCAN+rVV10": -0.04}}], "rate_constants": {"about": "log₁₀ of rates in s⁻¹ over one saddle at one site, by harmonic transition-state theory. Each takes its method's energies, and r²SCAN+rVV10's quantum vibrations of the atoms that the zero-point terms cover, with those under 50 cm⁻¹ raised to that. The spread is that of the methods with dispersion. It isn't the whole error, since tunnelling, other paths, anharmonic motion and the other atoms' entropy are left out. None is given where a barrier is too low for the theory, or from a molecule that the method binds by under 3kT. They haven't been checked against measurements, and aren't rates of growth or etching.", "tables": [{"of": "From the gas over the saddle. It's for a free site and an ideal gas at 1 Torr, and holds while adsorbed molecules mostly desorb again. None is given where they would mostly fill the site.", "rates": [{"celsius": 300, "log10_per_second": {"r²SCAN+rVV10": null, "CCSD(T) on a cluster": 4.1, "HSE06-D3(BJ)": null, "rev-vdW-DF2": 4.5, "RPBE": -2.4, "ωB97M-V": 4.2}}, {"celsius": 400, "log10_per_second": {"r²SCAN+rVV10": null, "CCSD(T) on a cluster": 3.5, "HSE06-D3(BJ)": null, "rev-vdW-DF2": 3.8, "RPBE": -2.0, "ωB97M-V": 3.5}}]}, {"of": "From the path's start over the saddle. The molecule can desorb instead, so this doesn't rank gases by how readily they react.", "rates": [{"celsius": 100, "log10_per_second": {"r²SCAN+rVV10": 3.1, "CCSD(T) on a cluster": 0.7, "HSE06-D3(BJ)": 3.0, "rev-vdW-DF2": 3.7, "RPBE": 7.0, "ωB97M-V": 0.5}, "spread_in_decades": 3.2}, {"celsius": 200, "log10_per_second": {"r²SCAN+rVV10": 5.2, "CCSD(T) on a cluster": 3.3, "HSE06-D3(BJ)": 5.1, "rev-vdW-DF2": 5.7, "RPBE": 8.3, "ωB97M-V": 3.1}, "spread_in_decades": 2.6}, {"celsius": 300, "log10_per_second": {"r²SCAN+rVV10": 6.6, "CCSD(T) on a cluster": 5.0, "HSE06-D3(BJ)": 6.5, "rev-vdW-DF2": 7.0, "RPBE": 9.1, "ωB97M-V": 4.9}, "spread_in_decades": 2.1}, {"celsius": 400, "log10_per_second": {"r²SCAN+rVV10": 7.5, "CCSD(T) on a cluster": 6.2, "HSE06-D3(BJ)": 7.5, "rev-vdW-DF2": 7.9, "RPBE": 9.7, "ωB97M-V": 6.1}, "spread_in_decades": 1.8}]}, {"of": "Backwards from the path's end over the saddle. The molecule can desorb instead, so this doesn't rank gases by how readily they react.", "rates": [{"celsius": 100, "log10_per_second": {"r²SCAN+rVV10": -13.4, "CCSD(T) on a cluster": -16.3, "HSE06-D3(BJ)": -12.9, "rev-vdW-DF2": -12.5, "RPBE": null, "ωB97M-V": -15.2}, "spread_in_decades": 3.8}, {"celsius": 200, "log10_per_second": {"r²SCAN+rVV10": -8.0, "CCSD(T) on a cluster": -10.3, "HSE06-D3(BJ)": -7.6, "rev-vdW-DF2": -7.3, "RPBE": null, "ωB97M-V": -9.4}, "spread_in_decades": 3.0}, {"celsius": 300, "log10_per_second": {"r²SCAN+rVV10": -4.5, "CCSD(T) on a cluster": -6.4, "HSE06-D3(BJ)": -4.1, "rev-vdW-DF2": null, "RPBE": null, "ωB97M-V": -5.7}}, {"celsius": 400, "log10_per_second": {"r²SCAN+rVV10": null, "CCSD(T) on a cluster": -3.6, "HSE06-D3(BJ)": -1.7, "rev-vdW-DF2": null, "RPBE": null, "ωB97M-V": -3.0}}]}]}, "states": {"about": "All of these are r²SCAN+rVV10's, unless a key names another method. An atom's number is its place in the cell, and a bonded neighbour is any atom within about 1.3 times the sum of the covalent radii, which at a saddle can be a mere contact. Energies count from the surface before the step, with any arriving gas far away. An imaginary wavenumber is from DFT's curvature along a direction that the optimiser's model gave, so its size is a lower limit. Stiff vibrations are the harmonic ones above 1300 cm⁻¹, of the atoms around the reacting bonds alone. Bader's charges are left out where their basins were doubtful, and on a slab with covalent bonds between like atoms, where their signs can mislead. Löwdin's are on another scale, and are too positive by the electrons that their orbitals miss, as their mean shows. A slab's gap and edges are those of the whole thin slab at its k-points, surface states and underside included, so they aren't the material's own. Those points omit Γ, so they can overstate even the slab's gap, and serve only to compare states. Where a molecule has no bound empty level, its LUMO is a state of its box. The dipole is the whole cell's, and is positive where its positive end is on top.", "in_order": [{"state": "the surface before the step", "is": "a minimum", "lengths_Å": {"O81–H82": 0.96}, "stiff_vibrations_per_cm": [3786], "bonded_neighbours_Å": {"O81": "H82 0.96, Ge55 1.80", "H82": "O81 0.96"}, "loewdin_charges_e": {"O81": -0.72, "H82": 0.42, "mean of all atoms": 0.03}, "gap_eV": {"r²SCAN+rVV10": 1.4, "HSE06-D3(BJ)": 1.8}, "band_edges_from_the_vacuum_eV": {"r²SCAN+rVV10": {"highest_filled": -5.07, "lowest_empty": -3.67}, "HSE06-D3(BJ)": {"highest_filled": -5.31, "lowest_empty": -3.5}}, "dipole_e_Å": -0.13}, {"state": "the arriving gas", "is": "a molecule of AlC₃H₉", "lengths_Å": {"Al85–C86": 1.95}, "bonded_neighbours_Å": {"Al85": "C86 1.95, C90 1.95, C94 1.95", "C86": "H89 1.09, H88 1.09, H87 1.10, Al85 1.95"}, "loewdin_charges_e": {"Al85": 1.21, "C86": -0.89, "mean of all atoms": 0.03}, "homo_lumo_gap_eV": {"r²SCAN+rVV10": 5.74, "HSE06-D3(BJ)": 6.39}}, {"state": "the path's start", "is": "a minimum", "energy_eV": -1.51, "lengths_Å": {"H82–C86": 3.03, "Al85–O81": 1.92, "O81–H82": 0.98, "Al85–C86": 1.97}, "bonded_neighbours_Å": {"O81": "H82 0.98, Ge55 1.86, Al85 1.92", "H82": "O81 0.98", "Al85": "O81 1.92, C86 1.97, C94 1.99, C90 2.00", "C86": "H87 1.09, H88 1.09, H89 1.10, Al85 1.97"}, "loewdin_charges_e": {"O81": -0.67, "H82": 0.41, "Al85": 1.09, "C86": -0.88, "mean of all atoms": 0.03}, "gap_eV": {"r²SCAN+rVV10": 1.41, "HSE06-D3(BJ)": 1.81}, "dipole_e_Å": -0.52}, {"state": "the saddle", "is": "a saddle", "energy_eV": -0.68, "lengths_Å": {"H82–C86": 1.5, "Al85–O81": 1.85, "O81–H82": 1.17, "Al85–C86": 2.12}, "angles_deg": {"O81–H82–C86": 150, "Al85–C86–H82": 58, "H82–O81–Al85": 71, "C86–Al85–O81": 81}, "imaginary_wavenumber_per_cm": 1152, "bonded_neighbours_Å": {"O81": "H82 1.17, Ge55 1.81, Al85 1.85", "H82": "O81 1.17, Al85 1.83", "Al85": "H82 1.83, O81 1.85, C94 1.95, C90 1.98, C86 2.12", "C86": "H88 1.09, H87 1.09, H89 1.10, Al85 2.12"}, "loewdin_charges_e": {"O81": -0.74, "H82": 0.36, "Al85": 1.19, "C86": -0.86, "mean of all atoms": 0.03}, "gap_eV": {"r²SCAN+rVV10": 1.4, "HSE06-D3(BJ)": 1.8}, "dipole_e_Å": -0.16}, {"state": "the path's end", "is": "a minimum", "energy_eV": -2.71, "lengths_Å": {"H82–C86": 1.09, "Al85–O81": 1.76, "O81–H82": 3.36, "Al85–C86": 4.19}, "bonded_neighbours_Å": {"O81": "Ge55 1.74, Al85 1.76", "H82": "C86 1.09", "Al85": "O81 1.76, O83 1.96, C94 1.96, C90 1.96", "C86": "H89 1.09, H88 1.09, H87 1.09, H82 1.09"}, "loewdin_charges_e": {"O81": -0.78, "H82": 0.16, "Al85": 1.21, "C86": -0.64, "mean of all atoms": 0.03}, "gap_eV": {"r²SCAN+rVV10": 1.38, "HSE06-D3(BJ)": 1.78}, "dipole_e_Å": -0.36, "other_bonds_since_the_reactants": "O83–Al85 formed"}, {"state": "the surface after the step", "is": "a minimum", "lengths_Å": {"Al85–O81": 1.75}, "bonded_neighbours_Å": {"O81": "Ge55 1.73, Al85 1.75", "Al85": "O81 1.75, O83 1.96, C94 1.96, C90 1.96"}, "loewdin_charges_e": {"O81": -0.79, "Al85": 1.22, "mean of all atoms": 0.03}, "gap_eV": {"r²SCAN+rVV10": 1.38, "HSE06-D3(BJ)": 1.78}, "band_edges_from_the_vacuum_eV": {"r²SCAN+rVV10": {"highest_filled": -5.38, "lowest_empty": -4.0}, "HSE06-D3(BJ)": {"highest_filled": -5.62, "lowest_empty": -3.84}}, "dipole_e_Å": -0.37, "other_bonds_since_the_reactants": "O83–Al85 formed"}, {"state": "the leaving gas", "is": "a molecule of CH₄", "lengths_Å": {"H82–C86": 1.09}, "bonded_neighbours_Å": {"H82": "C86 1.09", "C86": "H82 1.09, H88 1.09, H89 1.09, H87 1.09"}, "loewdin_charges_e": {"H82": 0.21, "C86": -0.65, "mean of all atoms": 0.04}, "homo_lumo_gap_eV": {"r²SCAN+rVV10": 9.74, "HSE06-D3(BJ)": 10.18}}]}, "structures": {"about": "Positions in Å of the reacting groups and the atoms that hold them, with the vacuum along +z. The slab is periodic in its plane, so two bonded atoms may be printed a cell apart. The minima and saddles are r²SCAN+rVV10's.", "the path's start": "Ge55 0.50 -0.61 15.16; O81 -0.26 -0.34 16.84; H82 -0.97 -0.99 17.02; O83 3.27 3.11 16.88; Al85 0.41 0.79 18.24; C86 -0.65 0.19 19.79; H87 -1.28 0.99 20.20; H88 -0.02 -0.17 20.61; H89 -1.33 -0.63 19.54; C90 2.34 0.26 18.23; H91 2.44 -0.76 18.63; H92 2.98 0.88 18.87; H93 2.82 0.22 17.24; C94 0.07 2.62 17.55; H95 0.62 3.39 18.10; H96 0.33 2.77 16.49; H97 -0.99 2.87 17.65", "the saddle": "Ge55 0.51 -0.56 15.21; O81 -0.06 -0.02 16.83; H82 -0.49 -0.57 17.77; O83 3.22 3.07 16.88; Al85 0.60 0.77 18.37; C86 -0.69 -0.66 19.26; H87 -1.35 0.00 19.82; H88 0.00 -1.16 19.94; H89 -1.35 -1.45 18.88; C90 2.50 0.30 18.59; H91 2.61 -0.69 19.03; H92 3.08 0.98 19.23; H93 3.03 0.24 17.63; C94 0.02 2.63 18.56; H95 0.33 3.08 19.50; H96 0.46 3.24 17.76; H97 -1.06 2.73 18.49", "the path's end": "Ge55 0.65 -0.52 15.35; O81 0.65 0.06 16.99; H82 -2.65 0.52 16.51; O83 2.73 2.23 16.95; Al85 1.16 1.50 17.86; C86 -2.77 0.09 17.51; H87 -3.38 0.77 18.11; H88 -1.79 -0.02 17.96; H89 -3.25 -0.88 17.44; C90 2.03 1.07 19.56; H91 1.32 0.61 20.26; H92 2.43 1.95 20.08; H93 2.85 0.35 19.45; C94 -0.14 2.95 17.70; H95 0.20 3.88 18.17; H96 -0.36 3.18 16.65; H97 -1.09 2.68 18.16"}, "run_times": ["search for the step's paths with the learned potential PET-MAD and D3(BJ) (97 atoms): 4,023 s on 16 vCPUs (AMD EPYC).", "first guesses at the step's saddles with the learned potential PET-MAD and D3(BJ) (97 atoms): 261 s on 16 vCPUs (Intel Xeon).", "searches for saddles and their ends with a learned potential, and not DFT, 3 runs (97 atoms): 44 to 177 s each on one shared H100.", "turning groups about their bonds, with no energies: 3 s on 4 vCPUs (AMD EPYC).", "relaxations with a learned potential, and not DFT, 2 runs (92 to 97 atoms): 28 to 31 s each on one shared H100.", "checks of the proposed structures with the learned potential PET-MAD and D3(BJ), 2 runs (97 atoms): 26 to 104 s each on 8 vCPUs (AMD EPYC, Intel Xeon).", "r²SCAN+rVV10 relaxation in our DFT code, with the learned potential PET-MAD choosing the steps, 10 runs (84 to 97 atoms): 64 to 186 s each on 16 vCPUs (AMD EPYC, Intel Xeon).", "r²SCAN+rVV10 single point in our DFT code, with a search for lower electronic states, 13 runs (84 to 97 atoms): 159 to 586 s each on 16 vCPUs (AMD EPYC, Intel Xeon).", "r²SCAN+rVV10 relaxation of a molecule in our DFT code, with the learned potential PET-MAD choosing the steps, 3 runs (5 to 13 atoms): 20 to 27 s each on 8 vCPUs (AMD EPYC).", "r²SCAN+rVV10 single point of a molecule in our DFT code, with a search for lower electronic states, 3 runs (5 to 13 atoms): 18 to 34 s each on 8 vCPUs (AMD EPYC).", "r²SCAN+rVV10 search for saddles and their ends in our DFT code, with the learned potential PET-MAD choosing the steps (97 atoms): 6,853 s on 16 vCPUs (Intel Xeon).", "search for the lowest product with the learned potential PET-MAD and D3(BJ) (97 atoms): 764 s on 16 vCPUs (AMD EPYC).", "rev-vdW-DF2 single point in our DFT code, with a search for lower electronic states, 2 runs (84 to 92 atoms): 155 s each on 16 vCPUs (AMD EPYC).", "RPBE single point in our DFT code, with a search for lower electronic states, 2 runs (84 to 92 atoms): 106 to 115 s each on 16 vCPUs (AMD EPYC, Intel Xeon 6975P-C).", "HSE06-D3(BJ) single point in our DFT code, with a search for lower electronic states (92 atoms): 27 s on one H100.", "ωB97M-V single point in our DFT code, with a search for lower electronic states (92 atoms): 73 s on one H100.", "rev-vdW-DF2 single point of a molecule in our DFT code, with a search for lower electronic states, 2 runs (5 to 13 atoms): 16 to 18 s each on 8 vCPUs (AMD EPYC).", "RPBE single point of a molecule in our DFT code, with a search for lower electronic states, 2 runs (5 to 13 atoms): 8 to 9 s each on 8 vCPUs (AMD EPYC, Intel Xeon).", "HSE06-D3(BJ) single point of a molecule in our DFT code, with a search for lower electronic states, 2 runs (5 to 13 atoms): 14 to 23 s each on 8 vCPUs (AMD EPYC, Intel Xeon).", "ωB97M-V single point of a molecule in our DFT code, with a search for lower electronic states, 2 runs (5 to 13 atoms): 40 to 65 s each on 8 vCPUs (AMD EPYC).", "HSE06-D3(BJ) single point in our DFT code, with a search for lower electronic states (84 atoms): 28 s on one H200.", "ωB97M-V single point in our DFT code, with a search for lower electronic states (84 atoms): 53 s on one H200.", "rev-vdW-DF2 single points on 4 structures in our DFT code, with a search for lower electronic states (97 atoms): 752 s on 16 vCPUs (AMD EPYC 9755).", "RPBE single points on 4 structures in our DFT code, with a search for lower electronic states (97 atoms): 692 s on 16 vCPUs (AMD EPYC 9755).", "HSE06-D3(BJ) single points on 4 structures in our DFT code, with a search for lower electronic states (97 atoms): 125 s on one H100.", "ωB97M-V single points on 4 structures in our DFT code, with a search for lower electronic states (97 atoms): 244 s on one H100.", "r²SCAN+rVV10 force constants by finite differences in our DFT code, 5 runs (84 to 97 atoms): 394 to 4,397 s each on 16 vCPUs (AMD EPYC, Intel Xeon, Intel Xeon 6975P-C).", "r²SCAN+rVV10 force constants by finite differences in our DFT code, 2 runs (5 to 13 atoms): 71 to 294 s each on 8 vCPUs (AMD EPYC, Intel Xeon).", "single points of a molecule or a capped cluster in HSE06-D3(BJ), ωB97M-V, r²SCAN+rVV10, in a triple-zeta basis, in our DFT code, 7 runs (5 to 26 atoms): 4 to 235 s each on 8 vCPUs (AMD EPYC, Intel Xeon).", "CCSD(T) of a molecule or a capped cluster in a triple-zeta basis, with MP2 in a quadruple-zeta one, in our DFT code (13 atoms): 35 s on 16 vCPUs (AMD EPYC).", "CCSD(T) of a molecule or a capped cluster in a triple-zeta basis, with MP2 in a quadruple-zeta one, in our DFT code, 2 runs (5 to 13 atoms): 4 to 37 s each on 8 vCPUs (AMD EPYC, Intel Xeon).", "CCSD(T) of a molecule or a capped cluster in a triple-zeta basis, with MP2 in a quadruple-zeta one, in our DFT code, 4 runs (21 to 26 atoms): 161 to 443 s each on 32 vCPUs (AMD EPYC, Intel Xeon)."]}